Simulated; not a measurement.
{"formula": "CeGdGa2I2", "space_group": "P3m1", "property": "band gap", "method": {"name": "HSE06, without phonons or spin–orbit coupling", "program": "dft", "known_error": "We have no test on such magnets, and in our tests on 44 magnetic insulators of 3d metals HSE06 missed the measured gap by 0.7 eV on average."}, "notes": ["Whether the gap is direct is judged in the zone of the magnetic cell, which is twice as large as the crystal's primitive cell and folds its bands.", "Spin–orbit coupling, which is left out, may narrow or close this gap.", "In our tests on 207 iodides, it took 0.2 eV off the gap in the median, and up to 0.5.", "HSE06 with spin–orbit coupling isn't set up here for magnets.", "The remaining notes are on the crystal's structure and ground state.", "r²SCAN leaves the 4f electron of trivalent Ce at the Fermi level, which can make an insulator a metal. A partly filled 4f shell has several states in r²SCAN, and a calculation can end in one that is up to 0.1 eV per atom above the lowest.", "Without a U, r²SCAN+rVV10 can turn an insulating oxide or halide with moments into a metal.", "r²SCAN+rVV10 can give a metal moments that are too large, or that the real one lacks, and can choose the wrong order."], "structure": {"cell": {"a": 4.239, "c": 11.654}, "sites": [["Ce", "1a", 0, 0, 0], ["Gd", "1a", 0, 0, 0.3547], ["Ga", "1b", "1/3", "2/3", 0.1543], ["Ga", "1c", "2/3", "1/3", 0.2083], ["I", "1b", "1/3", "2/3", 0.5261], ["I", "1c", "2/3", "1/3", 0.8181]], "relaxed_in": "r²SCAN+rVV10", "starting_structure": "a calculated one from the Open Quantum Materials Database"}, "values": {"band_gap_eV": 0.05, "gap_type": "indirect", "least_direct_gap_eV": 0.42, "band_gap_with_spin_orbit_eV": null}, "ground_state": {"method": "r²SCAN+rVV10", "program": "dft", "energy_above_hull_meV_per_atom": 1, "band_gap_eV": 0.0, "band_gap_with_spin_orbit_eV": 0.0, "magnetic_order": "antiferromagnetic"}, "notes_on_the_results": {"notes": ["The remaining notes are on the crystal's structure and ground state.", "Spin–orbit coupling takes the ground state's density of states at the Fermi level from 0.07 to 0.00 per eV per atom."]}, "run_times": {"this_property": ["HSE06 single point with band energies, with its SCF unconverged, 2 runs (12 atoms, 48 k-points, bands at 2 k-points, spin-polarised): 98 s to 4.1 min each on 32 vCPUs (Intel Xeon).", "PBEsol+U single point, 2 runs (12 atoms, 8 k-points, spin-polarised): 49 to 98 s each on 4 vCPUs (Intel Xeon).", "PBEsol+U search for the lowest filling of the orbitals (12 atoms, 8 k-points, spin-polarised, light settings): 2.4 min on 4 vCPUs (Intel Xeon).", "HSE06 single point with band energies, 5 runs (12 atoms, 48 k-points, spin-polarised): from 12 min to 19 min (both of those: bands at 17 k-points) on 32 vCPUs (AMD EPYC), summing to 72 min.", "Together these used 42 vCPU-hours."]}}